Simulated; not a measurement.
{"formula": "Y2IrO6", "space_group": "P4_2/mnm", "property": "electronic permittivity and Born charges", "method": {"name": "HSE06 perturbation theory, with the ions held, on the structure from r²SCAN, in its magnetic order and averaged over that order's domains", "program": "dft", "known_error": "In our tests of HSE06 on 15 magnetic insulators, beside four in which it gave no value or didn't finish, the electronic permittivity was typically 6% from the measured one, and no crystal's mean error was much over 10%, except in two compounds of Eu, whose values were 20 and 51% too high, but no tested crystal had a moment on a 4d or 5d metal."}, "notes": ["The indices and the reflectance, at normal incidence, hold well below the gap and above the vibrations, and the polarisability is by Clausius and Mossotti's relation. A single permittivity is a mean over directions, and the single index and the reflectance follow from the mean electronic permittivity. The principal indices are listed lowest first, and the birefringence is their spread.", "Tensors have x along a and y in the plane of a and b, and a Born tensor is that of the atom at its site's listed position, with a row for each direction of the field. An element's sites are numbered in the structure's order.", "The structure's stability wasn't tested in HSE06.", "The values leave out spin–orbit coupling.", "The remaining notes are on the crystal's structure and ground state.", "With spin–orbit coupling a gap in r²SCAN is usually too narrow, so it needn't be nearer the real one than the gap without.", "The magnetic orders were compared without spin–orbit coupling, which is strong on Ir, and can change which is lowest.", "r²SCAN can choose the wrong magnetic order, or give one to a crystal that really has none."], "caution": "Some of these results are doubtful; see the notes after them.", "structure": {"cell": {"a": 4.944, "c": 9.927}, "sites": [["Y", "4e", 0, 0, 0.3318], ["Ir", "2a", 0, 0, 0], ["O", "4f", 0.2755, 0.2755, 0], ["O", "8j", 0.3155, 0.3155, 0.3552]], "relaxed_in": "r²SCAN", "starting_structure": "a calculated one from the Alexandria database"}, "values": {"electronic_permittivity": 5.58, "refractive_index": 2.36, "principal_refractive_indices": [2.342, 2.371, 2.371], "birefringence": 0.029, "reflectance_below_the_gap": 0.164, "electronic_polarisability_Å3_per_formula_unit": 17.5, "electronic_permittivity_tensor": [[5.62, 0, 0], [0, 5.62, 0], [0, 0, 5.49]], "born_charges_e": [{"site": "Y", "mean": 4.67, "tensor": [[4.58, 0.4, 0], [0.4, 4.58, 0], [0, 0, 4.85]]}, {"site": "Ir", "mean": 7.02, "tensor": [[6.76, 0.6, 0], [0.6, 6.76, 0], [0, 0, 7.53]]}, {"site": "O1", "mean": -2.74, "tensor": [[-3.17, -2.0, 0], [-2.0, -3.17, 0], [0, 0, -1.88]]}, {"site": "O2", "mean": -2.72, "tensor": [[-2.39, -1.13, -0.88], [-1.13, -2.39, -0.88], [-0.69, -0.69, -3.37]]}]}, "ground_state": {"method": "r²SCAN", "program": "dft", "energy_above_hull_meV_per_atom": 74, "magnetic_order": "antiferromagnetic"}, "notes_on_the_results": {"notes": ["Where the gap without exact exchange is narrow or closed, as it is here, HSE06's electronic permittivity can be far off.", "The remaining notes are on the crystal's structure and ground state.", "Another structure of this formula, one from Alexandria in space group P2_1/c, lies 36 meV per atom below the crystal.", "The ground state's band edges weren't searched for again with spin–orbit coupling, so its gap with that may be too wide.", "Without a U, the gap in r²SCAN of a compound with moments on an open d shell can be several times too narrow."]}, "run_times": {"this_property": ["HSE06 single point (36 atoms, 24 k-points, spin-polarised): 2.4 min on 16 vCPUs (Intel Xeon).", "HSE06 DFPT permittivity and Born charges with their ground state (36 atoms, 24 k-points, further k-points of its own for the field's response, spin-polarised): 24 min on 32 vCPUs (Intel Xeon).", "Together these used 14 vCPU-hours."]}}